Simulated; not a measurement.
{"formula": "CaGeSi", "space_group": "C2/m", "property": "optical response and colour of a metal", "method": {"name": "r²SCAN", "program": "dft", "known_error": "In our tests on 21 metals, its reflectance near 633 nm missed the measured one by 4 percentage points in the median, but by 19 to 28 in copper, TiN and AuAl₂, and in an earlier test by 38 in VN."}, "notes": ["The spectrum is that of independent particles, without local fields or spin–orbit coupling. The free electrons' damping isn't calculated, but taken as 0.1 eV. The transitions between bands are smeared by 0.1 eV, and their lifetimes, which would smooth peaks and dips, are left out.", "A reflectance is a flat surface's at normal incidence, and the colour is that of its mirror reflection in daylight. They and ε are means over polarisations. The film is free-standing and has that mean ε, and the sunlight is AM1.5G. The sphere is far smaller than the wavelength, and a value for a range is a mean over photon energy.", "The lowest plasmon is taken as the first energy at which ε₁ rises through zero with an ε₂ under 2, or under 5 if that zero is sharp. The strongest peak of energy loss can lie far higher."], "caution": "The crystal's structure or ground state is in some doubt; see the notes after the results.", "structure": {"cell": {"a": 10.765, "b": 3.902, "c": 6.755, "beta": 102.12}, "sites": [["Ca", "4i", 0.2475, 0, 0.2523], ["Ge", "4i", 0.0512, 0, 0.8459], ["Si", "4i", 0.4535, 0, 0.6469]], "relaxed_in": "r²SCAN", "starting_structure": "a calculated one from the Alexandria database"}, "values": {"unscreened_plasma_energy_of_free_electrons_eV": 1.96, "least_unscreened_plasma_energy_over_polarisations_eV": 1.69, "polarisation_of_plasmon_and_onset": "in the direction in which the crystal conducts best", "lowest_plasmon_eV": 0.64, "interband_onset_eV": 0.83, "width_of_clear_window_above_plasmon_eV": 0.19, "reflectance_percent": {"450 nm": 50, "550 nm": 45, "633 nm": 42, "650 nm": 42}, "permittivity_at_633_nm": {"ε1": 19, "ε2": 9.0}, "interband_ε2": {"0.5 eV": 0.17, "0.75 eV": 0.26, "1 eV": 1.4, "1.25 eV": 3.1, "1.5 eV": 3.9, "2 eV": 9.3, "3 eV": 20, "5 eV": 11}, "colour_CIELAB": {"L*": 73, "a*": -1, "b*": -5, "C*": 5}, "sunlight_absorbed_by_an_opaque_piece_percent": 60, "daylight_through_a_10_nm_film_percent": 26, "width_of_hyperbolic_range_eV": 0.11, "absorption_of_a_small_sphere_in_water_um2_per_um3": {"400 to 700 nm": 7.3, "700 to 1350 nm": 1.5}, "mean_interband_ε2_from_800_to_2500_nm": 1.8}, "ground_state": {"method": "r²SCAN", "program": "dft", "energy_above_hull_meV_per_atom": 15, "magnetic_order": "none"}, "notes_on_the_results": {"notes": ["The free electrons' plasma energy is 1.96 eV (2.4 perpendicular to the bc plane, 1.7 along c and 1.7 along b). The plasmon is given for light polarised in the direction in which the crystal conducts best. With the transitions between bands, the lowest plasmon lies at 0.64 eV, where that polarisation's ε₁ rises through zero and ε₂, with the free electrons' part, is 2.3. With such a loss a zero counts only if its width is under a fifth of its energy, and this one's width is 0.09 eV, which depends on the assumed damping.", "Up to 8 eV, the mean ε₂ of the transitions between bands has a local peak of 24 at 2.8 eV. For light polarised in the direction in which the crystal conducts best, the ε₂ of the transitions between bands first reaches 1 at 0.83 eV. It stays under 1 from the plasmon up to 0.83 eV, which is a clear window of 0.19 eV.", "At 633 nm, depending on the polarisation, the reflectance runs from 37 to 45%, a contrast of 8 points.", "Between 0.5 and 5 eV, a small sphere of it in water absorbs with its most prominent peak at 0.58 eV, where its cross-section for each volume is 7.3 μm² per μm³ and ε is −3.3 + 3.0i for the polarisation that absorbs most. By 5 eV that cross-section has risen further, to 56. The sphere's plasmon needs ε₁ near −3.5 and a small ε₂.", "From 0.47 eV to 0.58 eV the crystal is hyperbolic: ε₁ is negative for one polarisation and positive for another, and in both larger in size than ε₂. The loss matters least at 0.50 eV, where ε is −9.2 + 4.6i perpendicular to the bc plane and 4.3 + 2.2i along b. Its lower end is set by the positive ε₁, and just beyond it ε is 2.3 + 2.8i along b. Its upper end is set by the negative ε₁, and just beyond it ε is −2.7 + 2.9i perpendicular to the bc plane.", "The remaining notes are on the crystal's structure and ground state.", "Another structure of this formula, one from OQMD in space group R-3m, lies 6 meV per atom below the crystal."]}, "run_times": {"this_property": ["r²SCAN single point with independent-particle optics (6 atoms, 480 k-points, 240-point k-mesh for the optics, 79 bands, k·p interpolation between the k-points): 60 s on 4 vCPUs (Intel Xeon)."]}}